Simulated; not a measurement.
{"formula": "Na2CaZrSi2O7F2", "space_group": "P2_1/c", "property": "point defect", "of": {"defect": "V on Zr's site"}, "method": {"name": "r²SCAN supercell at one k-point, searched from several starting structures in PBEsol, corrected for its size, and set against HSE06's band edges", "program": "VASP 6.6.1, with our DFT code for the band edges and the permittivity, and pydefect 0.10.1 for the correction", "known_error": "Twenty-nine levels of Ti to Cu, nearly all in tetrahedral semiconductors, were 0.2 eV from measured ones on average, but both in gaps of over 3.5 eV were 0.8 too high; formation energies were 0.5 eV off for Schottky and Frenkel pairs, nearly all in halides, and a like calculation of neutral oxygen vacancies was 0.8 eV off."}, "notes": ["Charges from +1 to −3 were calculated, in a supercell of 120 atoms whose images lie 12.4 Å apart. There, at one mean-value k-point, away from Γ, VASP relaxed 27 defect structures with PBEsol, and then, with r²SCAN, the best at each charge that the defect held. A relaxation stops, often at its first step in the second functional, once it is predicted to gain under 4 meV more in the first or 8 meV in the second, and that gain is counted. One that runs out of steps may have up to 50 meV left. The size correction (after Kumagai and Oba) uses a static permittivity of 7.4 to 13.1 by axis.", "Only the nearest neighbours are listed, so longer bonds may be left out.", "The remaining notes are on the crystal's structure and ground state.", "The gap in r²SCAN is typically 20 to 30% too narrow, by our tests."], "caution": "Some of these results are doubtful; see the notes after them.", "values": {"stable_charges": null, "transition_levels": null, "formation_energy_with_fermi_level_at_valence_band_top_eV": null, "formation_energy_with_fermi_level_in_mid_gap_eV": null}, "structure": {"cell": {"a": 7.276, "b": 10.495, "c": 10.018, "beta": 89.93}, "sites": [["Na", "4e", 0.1139, 0.0743, 0.1182], ["Na", "4e", 0.3721, 0.5648, 0.3781], ["Ca", "4e", 0.1278, 0.7017, 0.1076], ["Zr", "4e", 0.3735, 0.197, 0.3892], ["Si", "4e", 0.097, 0.1193, 0.6697], ["Si", "4e", 0.3457, 0.6203, 0.8345], ["O", "4e", 0.1253, 0.6507, 0.8382], ["O", "4e", 0.1343, 0.5194, 0.226], ["O", "4e", 0.1625, 0.143, 0.5156], ["O", "4e", 0.1666, 0.2363, 0.7648], ["O", "4e", 0.381, 0.0245, 0.2861], ["O", "4e", 0.4126, 0.6464, 0.9859], ["O", "4e", 0.4221, 0.7285, 0.7333], ["F", "4e", 0.1331, 0.611, 0.5168], ["F", "4e", 0.3742, 0.1267, 0.9879]], "relaxed_in": "r²SCAN", "starting_structure": "a measured one from the Crystallography Open Database"}, "ground_state": {"method": "r²SCAN", "program": "our DFT code", "energy_above_hull_meV_per_atom": 0, "magnetic_order": "none"}, "notes_on_the_results": {"notes": ["The band edges are HSE06's, by our DFT code, 6.7 eV apart. Aligned by the mean electrostatic potential, HSE06's valence-band top lies 0.81 eV below r²SCAN's, and its conduction-band bottom 0.40 eV above r²SCAN's, whose gap is 5.53 eV with the supercell's settings. Unless it is said below, a deep level stays put while those edges move, so its depth changes by that edge's shift.", "The defect's levels aren't settled, since at a charge of −3 a run didn't finish or didn't settle.", "The study goes on without counting those runs of the defect, so none of the numbers below is settled. That leaves no calculated state at a charge of −3, though one there may be stable. It may lie far lower, so any formation energy below may be far too high, and any charge beyond those that were calculated is a guess. As the Fermi level rises through the gap, the defect's charge goes from +1 to 0, then −1, then −2. (+1/0) lies 2.24 eV above the valence-band top and 4.50 eV below the conduction-band bottom. (0/−1) lies 3.46 eV above the valence-band top and 3.27 eV below the conduction-band bottom. (−1/−2) lies 5.62 eV above the valence-band top and 1.11 eV below the conduction-band bottom. A missing state could only deepen the donor level.", "At a charge of +1, it has 5 O at 1.84 to 1.90 Å and 1 F at 1.96 Å, where Zr had 5 O at 2.08 Å and 1 F at 2.10 Å. At a charge of 0, with one unpaired electron and 94% of the atoms' spin on one V, it has 5 O at 1.88 to 1.98 Å and 1 F at 1.95 Å, where Zr had 5 O at 2.08 Å and 1 F at 2.10 Å. At a charge of −1, with two unpaired electrons and 98% of the atoms' spin on one V, it has 1 F at 2.01 Å and 5 O at 2.02 to 2.05 Å, where Zr had 5 O at 2.08 Å and 1 F at 2.10 Å. At a charge of −2, with three unpaired electrons and 98% of the atoms' spin on one V, it has 5 O at 2.12 to 2.18 Å and 1 F at 2.12 Å, where Zr had 5 O at 2.08 Å and 1 F at 2.10 Å.", "Formation energy, not settled: 1.02 eV with the Fermi level in mid-gap (−1.22 eV at the valence-band top and −3.36 eV at the conduction-band bottom), under the conditions of growth that favour the defect most, with chemical potentials, counted from the elements at 0 K, of −3.26 eV for V and −6.60 eV for Zr, in equilibrium with solid CaF₂ from the Materials Project, solid NaF from the Materials Project, solid NaCaVO₄ from the Materials Project, solid NaVSi₂O₆ and solid Na₂ZrSi₄O₁₁ from the Materials Project. Where the energy is below zero, the defect would form until it had moved the Fermi level.", "At a charge of −1 the defect can capture a hole from the valence-band top, which frees 3.46 eV. Its luminescence isn't settled, since its levels aren't, so these numbers are only for information. The atoms then move, by 2.1 amu^½ Å in mass-weighted distance, and give 1.22 eV to phonons, so the emission peaks at 2.24 eV. Of that relaxation, 0.46 eV is the correction for the cell's size, mostly for the ions' polarisation beyond it. The motion and its forces are only those within the cell. By the forces that set off that motion, the phonons' mean energy is 86 meV, and so the Huang–Rhys factor is 14. That makes the band 0.76 eV wide at half its height in the cold, and 0.79 eV at 300 K. The two states' parabolas cross 1.0 eV up, which is the classical barrier to capture without light. Any error in HSE06's gap passes into these energies.", "At a charge of −2 at least one starting structure didn't settle, or rearranged the whole cell, and is left out. Where V has a partly filled d or f shell, its levels are less sure, since r²SCAN misplaces such a shell."]}, "run_times": {"this_property": ["Our DFT code, r²SCAN single point (60 atoms, 16 k-points): 8 s on 16 vCPUs (AMD EPYC).", "Our DFT code, HSE06 single point with band energies (60 atoms, 12 k-points, bands at 3 k-points): 5.2 min on 32 vCPUs (Intel Xeon).", "Our DFT code, r²SCAN single point with band energies (60 atoms, 36 k-points, bands at 4 k-points): 39 s on 16 vCPUs (Intel Xeon).", "Our DFT code, r²SCAN DFPT Γ-point phonons, permittivity and Born charges with their ground state (60 atoms, 16 k-points, further k-points of its own for the field's response): 7.2 min on 16 vCPUs (Intel Xeon).", "pydefect, finite-size charge corrections, 26 runs: 2 to 4 s each on 4 vCPUs, summing to 62 s.", "Its runs, timed or not, include those on the perfect crystal, and any on an element, but not those behind its hull of competing phases."]}}